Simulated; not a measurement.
{"formula": "Li2RhAl", "space_group": "F-43m", "property": "Bader charges", "method": {"name": "r²SCAN, with Bader's analysis of the density", "program": "our DFT code", "known_error": "In our tests on over 100 crystals, our DFT code's and VASP's mean charges of an element differed by 0.01 e in the median, and by about 0.3 e at most, in perchlorates, where our DFT code's match a calculation with all the electrons."}, "notes": ["A Bader charge is not an oxidation state: in a salt it's usually smaller, and in an alloy it also counts how the atoms share the space.", "Our own script averages the atoms' charges, and gives any maximum of the density on a bond between two like atoms of a non-metal or metalloid to those atoms.", "Electrons between the atoms, as in an electride, count as an atom's unless the density has a maximum there."], "structure": {"cell": {"a": 5.959}, "sites": [["Li", "4a", 0, 0, 0], ["Li", "4c", 0.25, 0.25, 0.25], ["Rh", "4b", 0.5, 0.5, 0.5], ["Al", "4d", 0.75, 0.75, 0.75]], "relaxed_in": "r²SCAN", "starting_structure": "a measured one from the Crystallography Open Database"}, "values": {"mean_charges_e": {"Li": 0.83, "Rh": -2.79, "Al": 1.12}, "mean_basin_volumes_Å3": {"Li": 3.2, "Rh": 34.5, "Al": 12.0}}, "ground_state": {"method": "r²SCAN", "program": "our DFT code", "energy_above_hull_meV_per_atom": 99, "magnetic_order": "none"}, "run_times": {"this_property": ["Our DFT code, r²SCAN single point with Bader charges (4 atoms, 16×16×16 k-mesh): 8 s on 4 vCPUs (AMD EPYC)."]}}